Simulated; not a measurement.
{"formula": "CaAu6In", "space_group": "Amm2", "property": "optical response and colour of a metal", "method": {"name": "r²SCAN", "program": "dft", "known_error": "In our tests on 21 metals, its reflectance near 633 nm missed the measured one by 4 percentage points in the median, but by 19 to 28 in copper, TiN and AuAl₂, and in an earlier test by 38 in VN."}, "notes": ["The spectrum is that of independent particles, without local fields or spin–orbit coupling. The free electrons' damping isn't calculated, but taken as 0.1 eV. The transitions between bands are smeared by 0.1 eV, and their lifetimes, which would smooth peaks and dips, are left out.", "A reflectance is a flat surface's at normal incidence, and the colour is that of its mirror reflection in daylight. They and ε are means over polarisations. The film is free-standing and has that mean ε, and the sunlight is AM1.5G. The sphere is far smaller than the wavelength, and a value for a range is a mean over photon energy.", "r²SCAN puts the filled d bands of Au too high, so any transitions from them begin too low, in a true metal by some tenths of an eV.", "The lowest plasmon is taken as the first energy at which ε₁ rises through zero with an ε₂ under 2, or under 5 if that zero is sharp."], "structure": {"cell": {"a": 4.729, "b": 6.715, "c": 9.722}, "sites": [["Ca", "2a", 0, 0, 0], ["Au", "2a", 0, 0, 0.4476], ["Au", "2b", 0.5, 0, 0.8126], ["Au", "4d", 0, 0.2136, 0.7257], ["Au", "4e", 0.5, 0.2169, 0.5478], ["In", "2b", 0.5, 0, 0.2735]], "relaxed_in": "r²SCAN", "starting_structure": "a calculated one from the Alexandria database"}, "values": {"unscreened_plasma_energy_of_free_electrons_eV": 6.31, "least_unscreened_plasma_energy_over_polarisations_eV": 5.56, "polarisation_of_plasmon_and_onset": "along a", "lowest_plasmon_eV": null, "interband_onset_eV": null, "reflectance_percent": {"450 nm": 59, "550 nm": 77, "633 nm": 81, "650 nm": 82}, "permittivity_at_633_nm": {"ε1": -17, "ε2": 9.2}, "interband_ε2": {"0.5 eV": 135, "0.75 eV": 70, "1 eV": 49, "1.25 eV": 26, "1.5 eV": 15, "2 eV": 8.4, "3 eV": 5.7, "5 eV": 5.0}, "plasmonic_quality_−ε1/ε2_at_633_nm": 1.9, "colour_CIELAB": {"L*": 90, "a*": -2, "b*": 13, "C*": 13}, "sunlight_absorbed_by_an_opaque_piece_percent": 21, "daylight_through_a_10_nm_film_percent": 38, "width_of_hyperbolic_range_eV": 0.0, "absorption_of_a_small_sphere_in_water_um2_per_um3": {"400 to 700 nm": 28, "700 to 1350 nm": 2.1}, "mean_interband_ε2_from_800_to_2500_nm": 51}, "ground_state": {"method": "r²SCAN", "program": "dft", "energy_above_hull_meV_per_atom": 70, "magnetic_order": "none"}, "notes_on_the_results": {"notes": ["The free electrons' plasma energy is 6.31 eV (6.9 along a, 6.4 along b and 5.6 along c). The plasmon is given for light polarised along a, where the crystal conducts best. That polarisation's ε₁ first rises through zero at 9.49 eV, but with an ε₂ of 2.4 that is too damped to count as a plasmon. With such a loss a zero counts only if its width is under a fifth of its energy, and this one's width is more than that energy. That polarisation has no plasmon up to 23 eV.", "For light polarised along a, the ε₂ of the transitions between bands is already over 1 at 0.3 eV, the lowest energy that is looked at, so no onset is given.", "At 633 nm, depending on the polarisation, it reflects 77% along a, 84% along b and 81% along c, a contrast of 7 points.", "The absorption of a small sphere of it in water has no strong, clear peak between 0.5 and 5 eV, but rises to 79 μm² per μm³ by 5 eV. The sphere's plasmon needs ε₁ near −3.5 and a small ε₂.", "From 5.57 eV to 6.36 eV, ε₁ is negative for one polarisation and positive for another, and that is the widest of several such stretches. But to count as hyperbolic it has to be larger in size than ε₂ in both, and no such range is 0.05 eV wide. Within that stretch it comes nearest at 6.08 eV, where ε is −1.1 + 5.2i along a, 0.38 + 4.4i along b and −0.37 + 4.2i along c."]}, "run_times": {"this_property": ["r²SCAN single point with independent-particle optics (8 atoms, 420 k-points, 210-point k-mesh for the optics, 121 bands, k·p interpolation between the k-points): 1.9 min on 4 vCPUs (Intel Xeon)."]}}